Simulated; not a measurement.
{"formula": "Cs2PaI5Cl", "space_group": "I4mm", "property": "electric field gradients and quadrupole couplings", "method": {"name": "r²SCAN+rVV10", "program": "dft", "known_error": "In our tests on 74 crystals, none a known magnet or with a U, 83 quadrupole couplings lay typically 10% from the measured ones, but small ones can be far off, and in four salts with nearly degenerate d orbitals Fe's Mössbauer splittings were mostly 1.6 to 3 times too large."}, "notes": ["The gradients are for atoms at rest. Vzz is the tensor's principal value of largest size. A coupling is the size of eQVzz/h, for the isotope's tabulated quadrupole moment Q (Stone, IAEA, INDC(NDS)-0833, 2021). A site's number counts its element's sites in the structure's order.", "Spin–orbit coupling is left out, which can move the gradients at and beside Pa and I. In our tests it moved some heavy elements' by next to nothing, and Bi's in Bi₂Se₃ by over half.", "The gradients are those of the magnetic state, whose order, uneven filling of the orbitals or slight distortion can give a site a gradient or an asymmetry that the structure's symmetry forbids. Where it makes a site's atoms differ, the largest is given. An NQR line leaves out the hyperfine field of that order, which would split it.", "The remaining notes are on the crystal's structure and ground state.", "Few compounds of Pa have been made, so a missing competing phase is likelier than usual.", "A partly filled 5f shell has several states in r²SCAN, and a calculation can end in one that is up to 0.1 eV per atom above the lowest, with another gap and another ranking of the magnetic orders.", "r²SCAN puts the filled 5f levels of protactinium too high and the empty ones too low, so the real gap may be much wider than r²SCAN's, as it was by 1.5 to 2 eV in our tests of three dioxides.", "With spin–orbit coupling a gap in r²SCAN+rVV10 is usually too narrow, so it needn't be nearer the real one than the gap without.", "r²SCAN+rVV10 can choose the wrong magnetic order, or give one to a crystal that really has none."], "caution": "The crystal's structure or ground state is in some doubt; see the notes after the results.", "structure": {"cell": {"a": 8.409, "c": 11.375}, "sites": [["Cs", "4b", 0, 0.5, 0], ["Pa", "2a", 0, 0, 0.2431], ["I", "2a", 0, 0, 0.5079], ["I", "8c", 0.255, 0.255, 0.2516], ["Cl", "2a", 0, 0, 0.0143]], "relaxed_in": "r²SCAN+rVV10", "starting_structure": "a calculated one from the Alexandria database"}, "values": {"sites": {"Cs": {"Vzz_1e21_V_per_m2": 1.36, "asymmetry": 0.12, "isotope": "133Cs", "quadrupole_coupling_size_MHz": 0.113, "highest_NQR_line_MHz": 0.024}, "Pa": {"Vzz_1e21_V_per_m2": null}, "I1": {"Vzz_1e21_V_per_m2": 5.78, "asymmetry": 0.0, "isotope": "127I", "quadrupole_coupling_size_MHz": 96.2, "highest_NQR_line_MHz": 28.9}, "I2": {"Vzz_1e21_V_per_m2": 6.81, "asymmetry": 0.33, "isotope": "127I", "quadrupole_coupling_size_MHz": 113, "highest_NQR_line_MHz": 33.3}, "Cl": {"Vzz_1e21_V_per_m2": 0.91, "asymmetry": 0.0, "Vzz_axis": "along c (towards a neighbouring Pa)", "isotope": "35Cl", "quadrupole_coupling_size_MHz": 1.81, "highest_NQR_line_MHz": 0.903}}}, "ground_state": {"method": "r²SCAN+rVV10", "program": "dft", "energy_above_hull_meV_per_atom": 10, "magnetic_order": "antiferromagnetic", "kind_of_order_is_decided_in_this_method": false}, "notes_on_the_results": {"notes": ["In 10²¹ V/m², Vzz comes out as −16.0 (asymmetry 0.00) at Pa. That isn't given as a value, since the f shell may be partly filled, and this calculation can't be relied on for which of its orbitals are filled.", "By Löwdin's projections, Cl's p orbital along the axis of Vzz holds 1.75 electrons, and the two across it 1.81 each on average. These counts move charge from anions to cations, so they compare only between sites with like neighbours, and to about 0.03 electron. In our tests an imbalance of under 0.2 electron followed the gradient poorly.", "The remaining notes are on the crystal's structure and ground state.", "The ground state's moments on protactinium are the spins alone, without the orbital moments that spin–orbit coupling brings. The real moments on protactinium, and their order, may be quite different, or they may vanish.", "The magnetic order is undecided, since the lowest states are too close to rank with confidence. The spins lie 8.2 Å or more apart and hardly couple, so they would be paramagnetic at all but the lowest temperatures.", "The gap depends on the order: in r²SCAN+rVV10 and on the same k-points, another state, with a net moment of 1.0 μB per formula unit, has a gap that is 0.07 eV narrower."]}, "run_times": {"this_property": ["r²SCAN+rVV10 single point with electric field gradients (18 atoms, 64 k-points, spin-polarised): 68 s on 16 vCPUs (Intel Xeon).", "r²SCAN+rVV10 single point (18 atoms, 64 k-points, spin-polarised): 2.4 min on 16 vCPUs (Intel Xeon).", "Together these used 56 vCPU-minutes."]}}